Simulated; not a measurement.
{"formula": "BaNbS4", "space_group": "C2/c", "property": "plasma frequency and Fermi velocity", "method": {"name": "r²SCAN+rVV10", "program": "The DFT code and BoltzTraP2 26.3.1", "known_error": "In our tests on 28 metals, its plasma frequencies missed the measured ones by 13% in the median and were mostly too high, most of all in the magnets Fe and FeSn, at 1.7 and 2.6 times the measured."}, "notes": ["BoltzTraP2 interpolated the bands from 548 irreducible k-points. The sums over the Fermi surface are at 300 K, without spin–orbit coupling. The plasma frequency is Drude's, unscreened. All electrons are taken to have one mean free path λ, which isn't calculated. Correlations that make electrons heavier are left out."], "caution": "Some of these results are doubtful; see the notes after them.", "structure": {"cell": {"a": 7.408, "b": 13.67, "c": 6.002, "beta": 96.2}, "sites": [["Ba", "4e", 0, 0.1314, 0.25], ["Nb", "4e", 0, 0.5379, 0.25], ["S", "8f", 0.0916, 0.2911, 0.6314], ["S", "8f", 0.2297, 0.4502, 0.0897]], "relaxed_in": "r²SCAN+rVV10", "starting_structure": "a calculated one from the Alexandria database"}, "values": {"plasma_frequency_eV": 1.0, "rms_fermi_velocity_1e5_m_per_s": 2.18, "resistivity_times_mean_free_path_1e-16_ohm_m2": 115, "lowest_plasma_frequency_eV": 0.56, "highest_plasma_frequency_eV": 1.41, "resistivity_times_mean_free_path_along_best_axis_1e-16_ohm_m2": 64.2, "resistivity_times_mean_free_path_along_worst_axis_1e-16_ohm_m2": 288}, "ground_state": {"method": "r²SCAN+rVV10", "program": "dft", "energy_above_hull_meV_per_atom": 129, "magnetic_order": "none"}, "notes_on_the_results": {"notes": ["The plasma frequency is 1.41 eV at 5° from the normal to the ab plane, 0.84 along b and 0.56 at 5° from a, with a root mean square of 1.00. On their own k-mesh, these sums have 0.20 states per eV and atom at the Fermi level.", "The resistivity times λ is 64.2 × 10⁻¹⁶ Ω m² at 6° from the normal to the ab plane, 143 along b and 288 at 6° from a, with a harmonic mean of 115.", "In this method it has few carriers, whose number rests on a slight overlap of the bands, so these figures are only rough."]}, "run_times": {"this_property": ["r²SCAN+rVV10 single point with band energies, 5 runs (12 atoms, 160 k-points): from 10 s (bands at 77 k-points) to 23 s (bands at 548 k-points) on 16 vCPUs (AMD EPYC), summing to 86 s.", "BoltzTraP2, band interpolation and Boltzmann transport, 3 runs (12 atoms, 2 bands): from 2 s (77 irreducible k-points) to 2 s (548 irreducible k-points) on 4 vCPUs (AMD EPYC), summing to 6 s.", "Together these used 23 vCPU-minutes."]}}